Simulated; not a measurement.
{"formula": "La7Ge3", "space_group": "P6_3mc", "property": "magnetic moments under pressure", "method": {"name": "r²SCAN, from cells of slightly less and more volume with the shape and atoms relaxed, at 0 K", "program": "dft", "known_error": "In our tests of r²SCAN on three strongly magnetic metals, the net moment's fall with pressure was within 12% of the measured one in two of them, but three times too small in YFe₂, and in 29 crystals whose d ln m/d ln V was 1 or more, another meta-GGA found no magnetic order in half, and typically differed by a factor of two in the rest."}, "notes": ["The remaining notes are on the crystal's structure and ground state.", "r²SCAN can give a metal moments that are too large, or that the real one lacks, and can choose the wrong order."], "structure": {"cell": {"a": 10.668, "c": 6.53}, "sites": [["La", "2b", "1/3", "2/3", 0], ["La", "6c", 0.1238, 0.8762, 0.1896], ["La", "6c", 0.465, 0.535, 0.4461], ["Ge", "6c", 0.1909, 0.8091, 0.7357]], "relaxed_in": "r²SCAN", "starting_structure": "a calculated one from the Alexandria database"}, "values": {"log_moment_slope_with_log_volume": 1.73, "hydrostatic_bulk_modulus_GPa": 41.1}, "ground_state": {"method": "r²SCAN", "program": "dft", "energy_above_hull_meV_per_atom": 0, "magnetic_order": "antiferromagnetic"}, "notes_on_the_results": {"notes": ["With 2% less and more volume (steps of 0.02 in ln V), and the shape and atoms relaxed, in the same magnetic order, the pressure changes by +0.84 and −0.80 GPa, which is a bulk modulus of 41.1 GPa. Each 1% of volume changes a by 0.23% and c by 0.55%.", "The integral of the spin density's size, which is 0.37 μB per atom, changes by −3.71% when squeezed and by +3.21% when stretched, so d ln m/d ln V is 1.73."]}, "run_times": {"this_property": ["r²SCAN relaxation in a fixed cell, 5 runs (20 atoms, 200 k-points, spin-polarised): from 3.6 min (1 step) to 9.3 min (5 steps) on 16 vCPUs, summing to 30 min."]}}